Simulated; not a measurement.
{"formula": "Ag3Br2Cl3", "space_group": "Cm", "property": "orbital make-up of the electronic states", "method": {"name": "r²SCAN+rVV10, with Löwdin's projections of the states", "program": "our DFT code", "known_error": "In our tests on 61 crystals, our DFT code and VASP agreed within 0.05 eV on a centre and 1 point on a share nine times in ten, but another choice of orbitals often changes a share by 10 to 60% of itself, and typically moves a centre by 0.1 eV, or by 0.3 for an early metal's d and 0.7 for a metal's p."}, "notes": ["Our DFT code projects the states on free atoms' orbitals, made orthogonal by Löwdin's method, and our own script averages over energy, so counts and shares are approximate.", "A shell's centre is the mean energy of the middle 80% of its filled states, over all its element's atoms, and its marks are the means around their 10% and 90% points. Its count includes its share of the bonds, so a formally empty shell has one too.", "Energies are from the valence-band top, and states are counted down to −12 eV, or −17 for Br 4p and Cl 3p. A shell may have gaps between its marks, so its centre is a mean and needn't be a level. Weight in a distant band can pull a mark far out, and the centre too.", "The shares of the highest filled and the lowest empty state are means over any states that are degenerate with them. Those within 0.3 eV can differ, since a flatter band nearby can outweigh that state.", "The rest of the states lies in shells that aren't named, such as most elements' outer s, or in no orbital, as between the atoms. Most metals' empty p shells aren't projected on, so their neighbours' counts and shares take in part of that weight.", "These states are calculated without spin–orbit coupling, which would split Br 4p."], "caution": "The crystal's structure or ground state is in some doubt; see the notes after the results.", "structure": {"cell": {"a": 11.3, "b": 6.051, "c": 12.069, "beta": 91.05}, "sites": [["Ag", "2a", 0, 0, 0], ["Ag", "2a", -0.0019, 0, 0.6176], ["Ag", "2a", 0.0598, 0, 0.3077], ["Ag", "2a", 0.6103, 0, 0.8079], ["Ag", "2a", 0.6584, 0, 0.5007], ["Ag", "2a", 0.6694, 0, 0.1132], ["Br", "2a", 0.1933, 0, 0.1288], ["Br", "2a", 0.4717, 0, 0.6275], ["Br", "2a", 0.477, 0, 0.9842], ["Br", "2a", 0.8758, 0, 0.4328], ["Cl", "2a", 0.0805, 0, 0.8096], ["Cl", "2a", 0.1757, 0, 0.4876], ["Cl", "2a", 0.5859, 0, 0.3061], ["Cl", "2a", 0.7841, 0, 0.935], ["Cl", "2a", 0.7762, 0, 0.6765], ["Cl", "2a", 0.8888, 0, 0.1764]], "relaxed_in": "r²SCAN+rVV10", "starting_structure": "a calculated one from the Alexandria database"}, "values": {"filled_shells": {"Ag 4d": {"electrons_per_atom": 9.7, "centre_eV": -3.04, "lower_mark_eV": -4.6, "upper_mark_eV": -1.3}, "Br 4p": {"electrons_per_atom": 5.4, "centre_eV": -2.33, "lower_mark_eV": -4.5, "upper_mark_eV": -0.5}, "Cl 3p": {"electrons_per_atom": 5.5, "centre_eV": -2.83, "lower_mark_eV": -5.1, "upper_mark_eV": -0.9}}, "shares_within_0.3_eV_of_the_valence_band_top_percent": {"Br 4p": 37, "Ag 4d": 32, "Cl 3p": 29, "the rest": 2}, "shares_within_0.3_eV_of_the_conduction_band_bottom_percent": {"Cl 3p": 37, "Ag 4d": 35, "Br 4p": 27, "the rest": 2}, "shares_of_the_highest_filled_state_percent": {"Br 4p": 48, "Ag 4d": 32, "Cl 3p": 19, "the rest": 1}, "shares_of_the_lowest_empty_state_percent": {"Cl 3p": 38, "Ag 4d": 38, "Br 4p": 21, "the rest": 2}}, "ground_state": {"method": "r²SCAN+rVV10", "program": "our DFT code", "energy_above_hull_meV_per_atom": 37, "magnetic_order": "none"}, "notes_on_the_results": {"notes": ["The remaining notes are on the crystal's structure and ground state.", "The crystal's relaxation moved far from the starting structure.", "Another structure of this formula, one from Alexandria in space group Cm too but with its atoms arranged differently, lies 9 meV per atom below the crystal.", "In r²SCAN+rVV10, a gap as narrow as this crystal's is often half the real one, or less."]}, "run_times": {"this_property": ["Our DFT code, r²SCAN+rVV10 single point with density of states (16 atoms, 108 k-points, 605-point k-mesh for the density of states): 4.5 min on 16 vCPUs (Intel Xeon)."]}}